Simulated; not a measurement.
{"formula": "Lu4Zr3O12", "space_group": "P-1", "property": "elastic stiffness", "method": {"name": "r²SCAN, from the stresses under strains of about 1% with the atoms relaxed, at 0 K", "program": "dft", "known_error": "In our tests of r²SCAN on semiconductors and insulators without moments, the bulk modulus was typically 6% from the measured one (167 crystals), and the shear modulus 4%, mostly too high (57)."}, "notes": ["The constants are the independent ones, in Voigt's notation, with x along a and y in the plane of a and b.", "The first three moduli are a polycrystal's, as Hill's means of Reuss's and Voigt's bounds, and they give the sound speeds and the Debye temperature. The hydrostatic bulk modulus is a single crystal's, in the limit of zero pressure. The minimum conductivity is Cahill's estimate of what vibrations alone would carry in the same solid fully disordered, at high temperature, and isn't the crystal's.", "An elastically stable crystal can still have unstable vibrations.", "The remaining notes are on the crystal's structure and ground state.", "The gap in r²SCAN is typically 20 to 30% too narrow, by our tests."], "structure": {"cell": {"a": 6.292, "b": 6.35, "c": 12.623, "alpha": 99.37, "beta": 99.32, "gamma": 99.41}, "sites": [["Lu", "2i", 0.1103, 0.1357, 0.403], ["Lu", "2i", 0.1888, 0.3908, 0.6817], ["Lu", "2i", 0.2001, 0.389, 0.1814], ["Lu", "2i", 0.3588, 0.6901, 0.9466], ["Zr", "2i", 0.1087, 0.1436, 0.9059], ["Zr", "2i", 0.3545, 0.6778, 0.4462], ["Zr", "2i", 0.4931, 0.9944, 0.7481], ["O", "2i", 0.0695, 0.8297, 0.9623], ["O", "2i", 0.0717, 0.4174, 0.8415], ["O", "2i", 0.0868, 0.8198, 0.4624], ["O", "2i", 0.0883, 0.4303, 0.3417], ["O", "2i", 0.179, 0.058, 0.7141], ["O", "2i", 0.1817, 0.0413, 0.2044], ["O", "2i", 0.3154, 0.4108, 0.0318], ["O", "2i", 0.3257, 0.425, 0.5353], ["O", "2i", 0.4214, 0.6909, 0.2897], ["O", "2i", 0.4245, 0.6806, 0.7787], ["O", "2i", 0.4281, 0.0808, 0.9075], ["O", "2i", 0.4613, 0.1023, 0.4114]], "relaxed_in": "r²SCAN", "starting_structure": "a calculated one from the Materials Project"}, "values": {"bulk_modulus_GPa": 181, "shear_modulus_GPa": 79.7, "young_modulus_GPa": 209, "poisson_ratio": 0.31, "elastically_stable": true, "elastic_constants_GPa": {"C11": 297, "C12": 146, "C13": 137, "C22": 242, "C23": 131, "C33": 268, "C44": 94.9, "C55": 93.2, "C66": 96.0, "C14": -11.2, "C15": -0.5, "C16": 4.0, "C24": 8.0, "C25": -13.3, "C26": 2.9, "C34": 2.2, "C35": 19.2, "C36": -16.6, "C45": -3.7, "C46": 1.7, "C56": 5.3}, "density_g_per_cm3": 8.04, "hydrostatic_bulk_modulus_GPa": 180, "bulk_modulus_bounds_GPa": [180, 182], "shear_modulus_bounds_GPa": [76.5, 83.0], "universal_anisotropy_index": 0.43, "bulk_over_shear_modulus": 2.27, "young_moduli_along_x_y_z_GPa": [188, 144, 170], "linear_compressibilities_along_x_y_z_per_TPa": [1.35, 2.24, 1.97], "longitudinal_sound_speed_km_per_s": 5.98, "transverse_sound_speed_km_per_s": 3.15, "mean_sound_speed_km_per_s": 3.52, "debye_temperature_K": 450, "minimum_lattice_thermal_conductivity_W_per_m_K": 1.3}, "ground_state": {"method": "r²SCAN", "program": "dft", "energy_above_hull_meV_per_atom": 0, "magnetic_order": "none"}, "run_times": {"this_property": ["r²SCAN relaxation in a fixed cell for the elastic constants, 13 runs (38 atoms, 40 k-points): from 45 s (5 steps) to 1.9 min (6 steps) on 16 vCPUs (Intel Xeon), summing to 15 min."]}}